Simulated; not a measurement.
{"formula": "Mg2ZrO4", "space_group": "C2/m", "property": "spin–orbit splittings at the band edges", "method": {"name": "r²SCAN with spin–orbit coupling", "program": "dft", "known_error": "In our tests on 11 semiconductors with no atom heavier than tellurium, r²SCAN's split-off energies were typically 5% under the measured ones (in Carrier and Wei, arXiv:cond-mat/0403409), while its gaps are usually too narrow, and its spin splittings have had only one test against measurement (Sakano et al., arXiv:1205.3005)."}, "notes": ["The bands, and so the gap, were made self-consistent with spin–orbit coupling, with no atom moved.", "The crystal has an inversion, which with time reversal keeps every level twofold, so no band's spins are split.", "The remaining notes are on the crystal's structure and ground state.", "The gap in r²SCAN is typically 20 to 30% too narrow, by our tests."], "structure": {"cell": {"a": 10.951, "b": 3.334, "c": 5.15, "beta": 106.15}, "sites": [["Mg", "4i", 0.3546, 0, 0.4812], ["Zr", "2a", 0, 0, 0], ["O", "4i", 0.1634, 0, 0.3231], ["O", "4i", 0.4485, 0, 0.2081]], "relaxed_in": "r²SCAN", "starting_structure": "a calculated one from the Alexandria database"}, "values": {"r²SCAN_gap_without_the_coupling_eV": 4.48, "r²SCAN_gap_with_the_coupling_eV": 4.48, "valence_top_at": "Γ", "conduction_bottom_at": "Γ", "valence_spin_splitting_meV": 0, "valence_spin_splitting_coefficient_α_eV_Å": 0, "conduction_spin_splitting_meV": 0, "conduction_spin_splitting_coefficient_α_eV_Å": 0}, "ground_state": {"method": "r²SCAN", "program": "dft", "energy_above_hull_meV_per_atom": 97, "magnetic_order": "none"}, "notes_on_the_results": {"notes": ["Without the coupling, neither edge is a threefold level that lies clear of the other bands, so no split-off energy is given."]}, "run_times": {"this_property": ["r²SCAN+SOC single point with band energies (7 atoms, 120 k-points, with a search for the band edges over many further k-points): 6 s on 16 vCPUs (AMD EPYC)."]}}